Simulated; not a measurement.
{"formula": "C20H30Cl2MnN8O4", "space_group": "P-1", "property": "Bader charges", "method": {"name": "r²SCAN+rVV10, with Bader's analysis of the density", "program": "our DFT code", "known_error": "In our tests on over 100 crystals, our DFT code's and VASP's mean charges of an element differed by 0.01 e in the median, and by about 0.3 e at most, in perchlorates, where our DFT code's match a calculation with all the electrons."}, "notes": ["Sites are numbered by element in the order of the structure's list, and are given only where an element's atoms differ by 0.05 e or more.", "A Bader charge is not an oxidation state: in a salt it's usually smaller, and in an alloy it also counts how the atoms share the space.", "Our own script averages the atoms' charges, and gives any maximum of the density on a bond between two like atoms of a non-metal or metalloid to those atoms.", "The remaining notes are on the crystal's structure and ground state.", "Without a U, the gap in r²SCAN+rVV10 of a compound with moments on an open d shell can be several times too narrow.", "r²SCAN+rVV10 can choose the wrong magnetic order, or give one to a crystal that really has none."], "values": {"mean_charges_e": {"Mn": 1.51, "C": 0.36, "O": -0.58, "N": -0.92, "H": 0.09, "Cl": -0.76}, "charges_of_unlike_sites_e": {"C1": 0.3, "C2": -0.02, "C3": -0.03, "C4": 0.29, "C5": -0.02, "C6": 1.02, "C7": -0.05, "C8": 0.49, "C9": 1.11, "C10": 0.47, "O1": -0.65, "O2": -0.52, "N1": -0.54, "N2": -1.31, "N3": -0.47, "N4": -1.36, "H1": 0.04, "H2": 0.04, "H3": 0.04, "H4": 0.05, "H5": 0.02, "H6": 0.03, "H7": 0.05, "H8": 0.06, "H9": 0.05, "H10": 0.05, "H11": 0.04, "H12": 0.13, "H13": 0.52, "H14": 0.03, "H15": 0.15}, "mean_basin_volumes_Å3": {"Mn": 10.4, "C": 8.5, "O": 15.8, "N": 11.3, "H": 6.2, "Cl": 32.8}}, "structure": {"cell": {"a": 7.409, "b": 8.881, "c": 9.701, "alpha": 75.44, "beta": 86.16, "gamma": 86.64}, "sites": [["Mn", "1a", 0, 0, 0], ["C", "2i", 0.0151, 0.672, 0.7302], ["C", "2i", 0.0653, 0.4849, 0.1985], ["C", "2i", 0.1212, 0.2186, 0.3595], ["C", "2i", 0.2042, 0.6581, 0.6533], ["C", "2i", 0.237, 0.5153, 0.5956], ["C", "2i", 0.2411, 0.7204, 0.8718], ["C", "2i", 0.2541, 0.8046, 0.5384], ["C", "2i", 0.3331, 0.7676, 0.9778], ["C", "2i", 0.3737, 0.889, 0.1388], ["C", "2i", 0.4911, 0.2681, 0.9818], ["O", "2i", 0.0603, 0.2031, 0.0771], ["O", "2i", 0.492, 0.6117, 0.7678], ["N", "2i", 0.0644, 0.7402, 0.8487], ["N", "2i", 0.2508, 0.8667, 0.0548], ["N", "2i", 0.3253, 0.651, 0.7733], ["N", "2i", 0.47, 0.1909, 0.8799], ["H", "2i", 0.031, 0.4349, 0.867], ["H", "2i", 0.0757, 0.0998, 0.3899], ["H", "2i", 0.1089, 0.5406, 0.278], ["H", "2i", 0.1398, 0.2559, 0.4564], ["H", "2i", 0.1517, 0.5267, 0.5058], ["H", "2i", 0.1847, 0.4654, 0.1323], ["H", "2i", 0.1701, 0.8178, 0.4475], ["H", "2i", 0.2071, 0.4072, 0.6738], ["H", "2i", 0.2515, 0.2216, 0.2999], ["H", "2i", 0.2358, 0.9087, 0.5792], ["H", "2i", 0.3776, 0.5091, 0.5562], ["H", "2i", 0.3548, 0.9634, 0.2115], ["H", "2i", 0.3514, 0.1822, 0.8321], ["H", "2i", 0.396, 0.7913, 0.5033], ["H", "2i", 0.3842, 0.3385, 0.0177], ["Cl", "2i", 0.1296, 0.113, 0.7499]], "relaxed_in": "r²SCAN+rVV10", "starting_structure": "a measured one from the Crystallography Open Database"}, "ground_state": {"method": "r²SCAN+rVV10", "program": "our DFT code", "energy_above_hull_meV_per_atom": 276, "magnetic_order": "antiferromagnetic"}, "notes_on_the_results": {"notes": ["The basins leave out 5% of the cell, where the density is under 0.001 electrons per bohr³.", "The remaining notes are on the crystal's structure and ground state.", "The spins lie 7.4 Å or more apart and hardly couple, so they would be paramagnetic at all but the lowest temperatures."]}, "run_times": {"this_property": ["Our DFT code, r²SCAN+rVV10 single point with Bader charges (130 atoms, 36 k-points, spin-polarised): 6.9 min on 16 vCPUs (AMD EPYC)."]}}